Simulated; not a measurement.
{"formula": "Zr5Ru4Au", "space_group": "P4/mmm", "property": "orbital make-up of the electronic states", "method": {"name": "r²SCAN, with Löwdin's projections of the states", "program": "our DFT code", "known_error": "In our tests on 61 crystals, our DFT code and VASP agreed within 0.05 eV on a centre and 1 point on a share nine times in ten, but another choice of orbitals often changes a share by 10 to 60% of itself, and typically moves a centre by 0.1 eV, or by 0.3 for an early metal's d and 0.7 for a metal's p."}, "notes": ["Our DFT code projects the states on free atoms' orbitals, made orthogonal by Löwdin's method, and our own script averages over energy, so counts and shares are approximate.", "A shell's centre is the mean energy of the middle 80% of its filled states, over all its element's atoms, and its marks are the means around their 10% and 90% points. Its count includes its share of the bonds, so a formally empty shell has one too.", "Energies are from the Fermi level, and states are counted down to −12 eV, or −17 for Zr 4d. A shell may have gaps between its marks, so its centre is a mean and needn't be a level. Weight in a distant band can pull a mark far out, and the centre too.", "Densities of states are of both spins, and are converged to about 5%, except beside narrow peaks and in dips. Those at the Fermi level are averaged over about 0.1 eV, so beside a steep edge they take in its tail.", "The rest of the states lies in shells that aren't named, such as most elements' outer s, or in no orbital, as between the atoms. Most metals' empty p shells aren't projected on, so their neighbours' counts and shares take in part of that weight.", "These states are calculated without spin–orbit coupling, which would split Au 5d."], "values": {"filled_shells": {"Zr 4d": {"electrons_per_atom": 2.9, "centre_eV": -2.78, "lower_mark_eV": -4.8, "upper_mark_eV": -0.6}, "Ru 4d": {"electrons_per_atom": 7.4, "centre_eV": -2.76, "lower_mark_eV": -4.2, "upper_mark_eV": -1.5}, "Au 5d": {"electrons_per_atom": 9.5, "centre_eV": -5.26, "lower_mark_eV": -6.0, "upper_mark_eV": -3.6}}, "states_at_the_fermi_level_per_eV_per_atom": 0.41, "mean_states_per_eV_per_atom_in_ranges_from_the_fermi_level": {"−1.5 to 0 eV": 0.53, "−0.3 to 0 eV": 0.47, "0 to 0.3 eV": 0.42, "0 to 1.5 eV": 0.95}, "shares_at_the_fermi_level_percent": {"Zr 4d": 58, "Ru 4d": 21, "Au 5d": 3, "the rest": 18}, "states_at_the_fermi_level_per_eV_per_atom_of_its_element": {"Zr 4d": 0.48, "Ru 4d": 0.22, "Au 5d": 0.11}}, "structure": {"cell": {"a": 3.243, "c": 16.983}, "sites": [["Zr", "1a", 0, 0, 0], ["Zr", "2g", 0, 0, 0.1933], ["Zr", "2g", 0, 0, 0.3871], ["Ru", "2h", 0.5, 0.5, 0.0962], ["Ru", "2h", 0.5, 0.5, 0.2899], ["Au", "1d", 0.5, 0.5, 0.5]], "relaxed_in": "r²SCAN", "starting_structure": "a calculated one from the Alexandria database"}, "ground_state": {"method": "r²SCAN", "program": "our DFT code", "energy_above_hull_meV_per_atom": 30, "magnetic_order": "none"}, "notes_on_the_results": {"notes": ["Within 1.5 eV of the Fermi level the density of states, per eV and atom and averaged over about 0.1 eV, is highest (1.37) at +1.35 eV. Within 1.5 eV of the Fermi level it is lowest (0.39) at −0.95 eV."]}, "run_times": {"this_property": ["Our DFT code, r²SCAN single point with density of states (10 atoms, 363 k-points, 1,600-point k-mesh for the density of states): 21 s on 16 vCPUs (AMD EPYC)."]}}